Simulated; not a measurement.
{"formula": "ZrNbO4", "space_group": "I4_1md", "property": "Bader charges", "method": {"name": "r²SCAN, with Bader's analysis of the density", "program": "our DFT code", "known_error": "In our tests on over 100 crystals, our DFT code's and VASP's mean charges of an element differed by 0.01 e in the median, and by about 0.3 e at most, in perchlorates, where our DFT code's match a calculation with all the electrons."}, "notes": ["A Bader charge is not an oxidation state: in a salt it's usually smaller, and in an alloy it also counts how the atoms share the space.", "Our own script averages the atoms' charges, and gives any maximum of the density on a bond between two like atoms of a non-metal or metalloid to those atoms.", "Electrons between the atoms, as in an electride, count as an atom's unless the density has a maximum there.", "The remaining notes are on the crystal's structure and ground state.", "Without a U, r²SCAN can turn an insulating oxide or halide with moments into a metal.", "r²SCAN can give a metal moments that are too large, or that the real one lacks, and can choose the wrong order."], "structure": {"cell": {"a": 6.839, "c": 6.364}, "sites": [["Zr", "4a", 0, 0, 0], ["Nb", "4a", 0, 0, 0.4985], ["O", "8b", 0, 0.2996, 0.5155], ["O", "8b", 0, 0.305, 0.0009]], "relaxed_in": "r²SCAN", "starting_structure": "a calculated one from the Alexandria database"}, "values": {"mean_charges_e": {"Zr": 2.67, "Nb": 2.56, "O": -1.31}, "mean_basin_volumes_Å3": {"Zr": 10.3, "Nb": 10.3, "O": 13.5}}, "ground_state": {"method": "r²SCAN", "program": "our DFT code", "energy_above_hull_meV_per_atom": 95, "magnetic_order": "ferromagnetic"}, "notes_on_the_results": {"notes": ["The remaining notes are on the crystal's structure and ground state.", "Another structure of this formula, one from the Materials Project in space group C2/c, lies 15 meV per atom below the crystal."]}, "run_times": {"this_property": ["Our DFT code, r²SCAN single point with Bader charges (12 atoms, 576 k-points, spin-polarised): 26 s on 16 vCPUs (AMD EPYC)."]}}